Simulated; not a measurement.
{"formula": "Zn2GaCr3Se8", "space_group": "R-3m", "property": "infrared spectrum", "method": {"name": "r²SCAN, from the harmonic vibrations at Γ and the Born charges, with those charges from Berry phases, and with the electronic permittivity in PBEsol+U (U = 2.8 eV on Cr)", "program": "dft", "known_error": "In our tests of r²SCAN on 200 measured infrared and Raman lines of 41 crystals, half of the frequencies were within 1.6% and nine in ten within 7%, soft ones worst, but no intensity was compared with a measurement; none of those tests was on a magnet."}, "notes": ["By symmetry, the optical modes are 4A1g + 5Eg, seen in Raman spectra alone; 6A2u + 8Eu, seen in infrared spectra alone; and 2A1u + A2g, seen in neither.", "Only a few kinds of bond are examined in naming a mode's motion, so it may also stretch others.", "The lines are at their harmonic, transverse frequencies. Stability away from Γ wasn't calculated. Intensities are areas, averaged over directions and for a mole of the formula as it's written. A relative one has the largest as 100, and is null where symmetry forbids the line. Brackets give the direction of the field that is absorbed. Only the main shares of the kinetic energy are given.", "The remaining notes are on the crystal's structure and ground state.", "r²SCAN can choose the wrong magnetic order, or give one to a crystal that really has none."], "caution": "Some of these results are doubtful; see the notes after them.", "values": {"infrared_active_lines": 14, "strongest_line_cm-1": 264, "its_intensity_km_per_mol": 1214, "total_intensity_km_per_mol": 2674, "highest_polar_longitudinal_frequency_cm-1": 296, "lines": [{"frequency_cm-1": 78, "symmetry": "Eu (⊥ c)", "relative_intensity": 6, "raman_active": false, "kinetic_energy": "Se 46%, Ga 39%"}, {"frequency_cm-1": 84, "symmetry": "A2u (∥ c)", "relative_intensity": 0, "raman_active": false, "kinetic_energy": "Zn 37%, Se 35%, Ga 24%"}, {"frequency_cm-1": 96, "symmetry": "Eu (⊥ c)", "relative_intensity": 3, "raman_active": false, "kinetic_energy": "Se 51%, Zn 33%, Cr 16%"}, {"frequency_cm-1": 97, "symmetry": "A1u", "relative_intensity": null, "raman_active": false, "kinetic_energy": "Se 73%, Cr 27%"}, {"frequency_cm-1": 105, "symmetry": "Eg", "relative_intensity": null, "raman_active": true, "kinetic_energy": "Zn 53%, Se 47%"}, {"frequency_cm-1": 106, "symmetry": "A1g", "relative_intensity": null, "raman_active": true, "kinetic_energy": "Zn 63%, Se 37%"}, {"frequency_cm-1": 132, "symmetry": "Eg", "relative_intensity": null, "raman_active": true, "kinetic_energy": "Se 94%"}, {"frequency_cm-1": 134, "symmetry": "Eu (⊥ c)", "relative_intensity": 3, "raman_active": false, "kinetic_energy": "Se 57%, Cr 23%, Ga 19%"}, {"frequency_cm-1": 146, "symmetry": "A2g", "relative_intensity": null, "raman_active": false, "kinetic_energy": "Se 100%"}, {"frequency_cm-1": 148, "symmetry": "Eg", "relative_intensity": null, "raman_active": true, "kinetic_energy": "Se 99%"}, {"frequency_cm-1": 175, "symmetry": "A1g", "relative_intensity": null, "raman_active": true, "kinetic_energy": "Se 92%"}, {"frequency_cm-1": 176, "symmetry": "Eg", "relative_intensity": null, "raman_active": true, "kinetic_energy": "Se 89%"}, {"frequency_cm-1": 181, "symmetry": "Eu (⊥ c)", "relative_intensity": 0, "raman_active": false, "kinetic_energy": "Se 61%, Ga 29%"}, {"frequency_cm-1": 189, "symmetry": "A2u (∥ c)", "relative_intensity": 0, "raman_active": false, "kinetic_energy": "Se 64%, Zn 18%", "motion": "stretches Zn–Se"}, {"frequency_cm-1": 196, "symmetry": "A2u (∥ c)", "relative_intensity": 54, "raman_active": false, "kinetic_energy": "Ga 38%, Zn 31%, Se 28%", "motion": "stretches Zn–Se"}, {"frequency_cm-1": 199, "symmetry": "Eu (⊥ c)", "relative_intensity": 24, "raman_active": false, "kinetic_energy": "Se 52%, Zn 38%", "motion": "stretches Zn–Se"}, {"frequency_cm-1": 215, "symmetry": "A1g", "relative_intensity": null, "raman_active": true, "kinetic_energy": "Se 74%, Zn 26%", "motion": "stretches Zn–Se"}, {"frequency_cm-1": 215, "symmetry": "Eg", "relative_intensity": null, "raman_active": true, "kinetic_energy": "Se 70%, Zn 30%", "motion": "stretches Zn–Se"}, {"frequency_cm-1": 222, "symmetry": "A2u (∥ c)", "relative_intensity": 11, "raman_active": false, "kinetic_energy": "Se 76%, Ga 17%"}, {"frequency_cm-1": 230, "symmetry": "A1g", "relative_intensity": null, "raman_active": true, "kinetic_energy": "Se 98%"}, {"frequency_cm-1": 235, "symmetry": "Eu (⊥ c)", "relative_intensity": 3, "raman_active": false, "kinetic_energy": "Cr 74%, Se 25%", "motion": "stretches Cr–Se"}, {"frequency_cm-1": 243, "symmetry": "A1u", "relative_intensity": null, "raman_active": false, "kinetic_energy": "Cr 73%, Se 27%", "motion": "stretches Cr–Se"}, {"frequency_cm-1": 264, "symmetry": "Eu (⊥ c)", "relative_intensity": 100, "raman_active": false, "kinetic_energy": "Cr 73%, Se 25%", "motion": "stretches Cr–Se"}, {"frequency_cm-1": 285, "symmetry": "A2u (∥ c)", "relative_intensity": 10, "raman_active": false, "kinetic_energy": "Cr 77%, Se 23%", "motion": "stretches Cr–Se"}, {"frequency_cm-1": 286, "symmetry": "Eu (⊥ c)", "relative_intensity": 2, "raman_active": false, "kinetic_energy": "Cr 77%, Se 19%", "motion": "stretches Cr–Se"}, {"frequency_cm-1": 293, "symmetry": "A2u (∥ c)", "relative_intensity": 3, "raman_active": false, "kinetic_energy": "Cr 86%", "motion": "stretches Cr–Se"}]}, "structure": {"cell": {"a": 7.477, "c": 18.322}, "sites": [["Zn", "6c", 0, 0, 0.376], ["Ga", "3a", 0, 0, 0], ["Cr", "9d", 0.5, 0, 0.5], ["Se", "6c", 0, 0, 0.2411], ["Se", "18h", 0.1551, 0.8449, 0.0879]], "relaxed_in": "r²SCAN", "starting_structure": "a calculated one from the Materials Project"}, "ground_state": {"method": "r²SCAN", "program": "dft", "energy_above_hull_meV_per_atom": 34, "magnetic_order": "antiferromagnetic"}, "notes_on_the_results": {"notes": ["HSE06 gave no electronic permittivity. The response to a field didn't converge with the k-points of our usual mesh, and no finer one was run. So PBEsol stood in for HSE06, with a U of 2.8 eV on Cr. In our tests PBEsol+U's value was 8 to 34% above HSE06's in seven magnets, and 81% in one with a narrow gap, so it doesn't compare well with another crystal's in HSE06.", "The Born charges, as means over directions and each element's atoms, are 2.36 for Zn, 3.46 for Ga, 1.89 for Cr and −1.73 for Se. A line's dipole needn't follow from the mean Born charges, since their principal values run from 2.68 to 5.02 for Ga, from 1.16 to 2.96 for Cr and from −2.22 to −1.48 for Se.", "The remaining notes are on the crystal's structure and ground state.", "Without a U, the gap in r²SCAN of a compound with moments on an open d shell can be several times too narrow."]}, "run_times": {"this_property": ["r²SCAN finite-difference Γ-point phonons with their ground state (28 atoms, 49 k-points, spin-polarised): 18 min on 16 vCPUs (Intel Xeon).", "r²SCAN single point with Berry-phase polarisation, 12 runs (28 atoms, 5×5×5 k-mesh, spin-polarised): 54 s to 3.5 min each on 16 vCPUs, summing to 23 min.", "HSE06 single point (28 atoms, 16 k-points, spin-polarised): 2.0 min on 16 vCPUs (Intel Xeon).", "HSE06 DFPT permittivity and Born charges with their ground state (28 atoms, 16 k-points, spin-polarised): 74 min on 32 vCPUs (Intel Xeon).", "PBEsol+U single point, 6 runs (28 atoms, 25 k-points, spin-polarised): 20 to 45 s each on 4 vCPUs (AMD EPYC), summing to 2.9 min.", "PBEsol+U single point (28 atoms, 64 k-points, spin-polarised): 11 s on 16 vCPUs (Intel Xeon).", "PBEsol+U search for the lowest filling of the orbitals (28 atoms, 4 k-points, spin-polarised, light settings): 10 s on 4 vCPUs (AMD EPYC).", "PBEsol+U single point with band energies, 2 runs (28 atoms, 64 k-points, spin-polarised): 17 s (bands at 3 k-points) and 41 s (bands at 39 k-points) on 16 vCPUs (Intel Xeon).", "PBEsol+U DFPT permittivity and Born charges with their ground state (28 atoms, 64 k-points, further k-points of its own for the field's response, spin-polarised): 8.9 min on 16 vCPUs (Intel Xeon).", "Together these used 54 vCPU-hours."]}}